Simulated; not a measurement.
{"reaction": "B(OEt)3 → B(OH)(OEt)2 + C2H4", "what": "Loss of an alkene from OEt in triethoxyborane (TEB), in the gas", "ligands": {"OEt": "ethoxo", "OH": "hydroxo"}, "about": "Each species is calculated as one uncharged molecule in vacuum, in its lowest form found, whatever its form in a real solid, liquid or vapour. Molecules are chosen to fill series, and some have never been made.", "series": ["Loss of an alkene from OEt in M(OEt)3, in the gas", "Loss of an alkene from X in BX3, in the gas", "Loss of an alkene from OEt in B(OEt)Z2, in the gas"], "method": {"program": "The DFT code, in Gaussian basis sets, with all electrons and scalar relativity (X2C).", "structures": "Shapes, conformers and spins were searched with the learned potential OrbMol-v2. The lowest few of each spin were then relaxed in PBE0-D3(BJ), which also gave the harmonic vibrations. That used x2c-TZVPPall on C and H, and the energies' basis on other atoms.", "energies": "Single points on those structures, each with a search for lower electronic states, in x2c-TZVPPall (quadruple zeta from K on) with added diffuse functions, and with no counterpoise correction. Open shells are unrestricted, and so is a singlet where that lowers it. Each species has the spin that is lowest in ωB97M-V, which is the main method. ωB97M(2) is a double hybrid.", "CCSD(T)": "On restricted Hartree–Fock orbitals, in x2c-TZVPPall, plus MP2's change on going to x2c-QZVPPall with added diffuse functions. Hf to Hg instead have cc-pwCVTZ-PP and cc-pwCVQZ-PP, with core potentials. The valence is correlated, with any shells just under it, and the rest is frozen. It isn't extrapolated to a complete basis.", "thermal_terms": "An ideal gas at 1 bar, of rigid rotors with PBE0-D3(BJ)'s unscaled harmonic vibrations. The entropy of modes under about 100 cm⁻¹ is damped by Grimme's formula. Only one conformer counts, so entropies and free energies of floppy molecules are rough. All the methods share these terms, and the spin–orbit shift.", "charges_and_bond_orders": "Intrinsic charges and spin populations come from the DFT code's own form of intrinsic atomic orbitals, and bond orders are Wiberg–Mayer indices in similar orbitals.", "spin_orbit_coupling": "Only degenerate radicals' first-order lowering is counted, from their PBE0 orbitals, or for a free atom from the DFT code's built-in PBE atom."}, "check_against_measurements": "This kind of step is unchecked, as the check had no such case. On 16 measured enthalpies of reductive elimination (of H2, CH4, SiH4 or a halogen, mostly from groups 13 and 14), ωB97M-V is off by a mean of 11 kJ/mol (3.7%), and passes the marks that were set beforehand.", "check_of_the_search": "Of 139 random reactions that were searched again, with 2.5 times the effort and other random starts, 0 of 263 species and 2 of 32 saddles came out over 4 kJ/mol lower. The largest fall in a barrier was 41 kJ/mol (13%). The reaction enthalpies moved by a mean of 0.1 kJ/mol (0.04%). That leaves out 1 whose repeat hadn't ended.", "products_less_reactants": {"enthalpy_at_298_K_kJ_per_mol": {"ωB97M-V": 58.8, "PBE0-D3(BJ)": 69.3, "r²SCAN-D4": 63.9, "ωB97M(2)": 59.8, "CCSD(T)": 53.8}, "agreement": "The 5 values agree on its sign. They span 15 kJ/mol, or 26% of ωB97M-V's.", "its_parts_kJ_per_mol": {"ωB97M-V electronic energy": 70.1, "spin–orbit shift": 0.0, "PBE0-D3(BJ) zero-point energy": -14.2, "heating to 298 K": 2.9}, "PBE0-D3(BJ)_entropy_at_298_K_J_per_mol_K": 171, "ωB97M-V_Gibbs_energy_at_1_bar_kJ_per_mol": {"298 K": 8, "500 K": -29, "700 K": -65}, "D3(BJ)_dispersion's_part_of_PBE0's_value_kJ_per_mol": 9.0}, "barrier": {"path": "One step, in the reactant's spin, in which a hydrogen moves from the alkyl group's second carbon to the ligand's donor atom, whose bond to that group breaks. No other mechanism was searched, and one may be faster.", "search": "It's the lowest found in 48 tries with the learned potential OrbMol-v2, refined in PBE0-D3(BJ). Only the potential's own saddle, which lies close by, was followed downhill to both sides.", "check_against_measurements": "This kind of step is unchecked, as the check had no such case. A check on 9 measured activation energies (of β-hydride elimination from alkyls of B, Al and Ga, and of the decay of SiH4, Si2H6 and GeH4) missed its marks, as only 5 gave a saddle in PBE0. With ωB97M-V added for such saddles, 9 of the same cases give one, and ωB97M-V is off by a mean of 10 kJ/mol (6.3%), and most on Si2H6, whose saddle lies under its products. Its changes between like molecules are 83% off, and too few are clear for a verdict.", "from_the_separate_reactants_to_the_saddle_without_tunnelling": {"enthalpy_at_298_K_kJ_per_mol": {"ωB97M-V": 272.5, "PBE0-D3(BJ)": 268.1, "r²SCAN-D4": 252.5, "ωB97M(2)": 274.7, "CCSD(T)": 276.9}, "agreement": "The 5 values agree on its sign. They span 24 kJ/mol, or 9% of ωB97M-V's.", "its_parts_kJ_per_mol": {"ωB97M-V electronic energy": 294.9, "spin–orbit shift": 0.0, "PBE0-D3(BJ) zero-point energy": -22.9, "heating to 298 K": 0.5}, "PBE0-D3(BJ)_entropy_at_298_K_J_per_mol_K": 14, "ωB97M-V_Gibbs_energy_at_1_bar_kJ_per_mol": {"298 K": 268, "500 K": 266, "700 K": 263}, "D3(BJ)_dispersion's_part_of_PBE0's_value_kJ_per_mol": 0.5}, "saddle_in_PBE0-D3(BJ)": {"imaginary_wavenumber_cm⁻¹": 1858, "breaking": [{"bond": "C–H", "length_Å": 1.355, "order": 0.42}, {"bond": "O–C", "length_Å": 1.978, "order": 0.39}], "forming": [{"bond": "O–H", "length_Å": 1.306, "order": 0.33}], "moving_hydrogen's_intrinsic_charge_e": 0.34, "centre's_intrinsic_charge_e": 0.66, "atoms_Å": "B 0.000 0.000 0.000; C -1.752 -2.372 1.212; C -0.429 -2.337 0.483; O 0.268 -1.131 0.731; H -2.407 -1.577 0.850; H -2.252 -3.329 1.049; H -1.603 -2.240 2.285; H -0.584 -2.470 -0.592; H 0.220 -3.145 0.828; C -0.517 0.071 -3.482; C -0.588 1.175 -2.629; O -0.871 0.028 -1.042; H -0.701 -0.451 -2.245; H -1.375 -0.174 -4.096; H 0.452 -0.244 -3.848; H 0.300 1.653 -2.235; H -1.512 1.718 -2.487; C 0.786 1.501 2.710; C 1.541 1.206 1.435; O 0.673 1.154 0.317; H 0.229 2.436 2.620; H 1.478 1.593 3.550; H 0.083 0.697 2.933; H 2.090 0.265 1.528; H 2.263 2.000 1.227"}}, "rates": {"method": "Transition-state theory for this one path, with no tunnelling or recrossing. It's capped where the step or its reverse would outrun the collisions of hard spheres 5 Å across. It's the forward rate alone, in the high-pressure limit, so a small molecule at a reactor's pressure can be far slower, and a surface far faster. The rates aren't checked against measurements, and an error of 10 kJ/mol changes one 8-fold at 300 °C. The methods share their entropies, whose error can be tenfold too, and isn't in the spread.", "200 °C": {"log10_of_the_rate_per_s": {"ωB97M-V": -16.4, "PBE0-D3(BJ)": -15.9, "r²SCAN-D4": -14.2, "ωB97M(2)": -16.6, "CCSD(T)": -16.9}, "spread_across_methods_in_powers_of_ten": 2.7, "in_ωB97M-V": {"set_by": "the saddle", "ΔH_kJ_per_mol": 273, "log10_of_the_prefactor_of_exp(−ΔH/RT)_per_s": 13.8}}, "300 °C": {"log10_of_the_rate_per_s": {"ωB97M-V": -11.0, "PBE0-D3(BJ)": -10.6, "r²SCAN-D4": -9.2, "ωB97M(2)": -11.2, "CCSD(T)": -11.4}, "spread_across_methods_in_powers_of_ten": 2.2, "in_ωB97M-V": {"set_by": "the saddle", "ΔH_kJ_per_mol": 274, "log10_of_the_prefactor_of_exp(−ΔH/RT)_per_s": 13.9}}, "400 °C": {"log10_of_the_rate_per_s": {"ωB97M-V": -7.3, "PBE0-D3(BJ)": -6.9, "r²SCAN-D4": -5.7, "ωB97M(2)": -7.4, "CCSD(T)": -7.6}, "spread_across_methods_in_powers_of_ten": 1.9, "in_ωB97M-V": {"set_by": "the saddle", "ΔH_kJ_per_mol": 274, "log10_of_the_prefactor_of_exp(−ΔH/RT)_per_s": 14.0}}}, "species": [{"species": "B(OEt)3", "name": "triethoxyborane (TEB)", "formula": "C6H15BO3", "spin": "singlet", "starts_relaxed": {"by the learned potential": 48, "by DFT, until clearly higher": 3}, "in_PBE0-D3(BJ)": {"bonds_to_the_centre": [{"ligand": "OEt", "count": 3, "distances_Å": {"B–O": 1.364}, "bond_order": 1.07, "relaxed_force_constant_N_per_m": 605, "ligand's_intrinsic_charge_e": -0.22}], "angles_degrees": {"O–B–O": [120]}, "centre's_charge_e": {"intrinsic": 0.67, "Bader": 2.38}, "dipole_moment_D": 0.3, "highest_filled_level_eV": -8.01, "orbital_gap_eV": 7.88, "zero_point_energy_kJ_per_mol": 575.5, "entropy_at_298_K_J_per_mol_K": 454, "strongest_harmonic_infrared_bands_[cm⁻¹,km/mol]": [[1368, 487], [1401, 212], [1456, 423], [1523, 208], [3055, 185]], "atoms_Å": "B 0.000 0.000 0.000; C -2.081 -1.975 1.423; C -0.705 -2.162 0.828; O 0.072 -0.981 0.944; H -2.635 -1.212 0.875; H -2.646 -2.909 1.373; H -2.010 -1.672 2.469; H -0.780 -2.457 -0.222; H -0.159 -2.943 1.361; C -1.979 1.853 -1.705; C -0.907 0.855 -2.074; O -0.793 -0.166 -1.097; H -1.720 2.368 -0.779; H -2.090 2.601 -2.493; H -2.940 1.353 -1.569; H -1.155 0.355 -3.013; H 0.055 1.359 -2.201; C 0.741 1.960 2.422; C 1.538 1.347 1.294; O 0.732 1.142 0.146; H 0.287 2.900 2.107; H 1.388 2.161 3.279; H -0.050 1.281 2.744; H 1.984 0.402 1.611; H 2.344 2.017 0.987"}}, {"species": "B(OH)(OEt)2", "name": "diethoxy(hydroxy)borane", "formula": "C4H11BO3", "spin": "singlet", "starts_relaxed": {"by the learned potential": 40, "by DFT, until clearly higher": 3}, "in_PBE0-D3(BJ)": {"bonds_to_the_centre": [{"ligand": "OH", "count": 1, "distances_Å": {"B–O": 1.37}, "bond_order": 1.08, "relaxed_force_constant_N_per_m": 600, "ligand's_intrinsic_charge_e": -0.24}, {"ligand": "OEt", "count": 2, "distances_Å": {"B–O": 1.364}, "bond_order": 1.07, "relaxed_force_constant_N_per_m": 611, "ligand's_intrinsic_charge_e": -0.23}], "angles_degrees": {"O–B–O": [119, 121]}, "centre's_charge_e": {"intrinsic": 0.69, "Bader": 2.38}, "dipole_moment_D": 0.4, "highest_filled_level_eV": -8.1, "orbital_gap_eV": 7.94, "zero_point_energy_kJ_per_mol": 427.2, "entropy_at_298_K_J_per_mol_K": 406, "strongest_harmonic_infrared_bands_[cm⁻¹,km/mol]": [[1374, 217], [1405, 257], [1444, 243], [1469, 227], [1531, 171]], "atoms_Å": "B 0.000 0.000 0.000; O -0.226 0.273 -1.324; H -0.996 -0.196 -1.647; C -1.357 -0.100 2.902; C -0.676 -1.130 2.032; O -0.851 -0.842 0.653; H -0.907 0.883 2.756; H -1.257 -0.368 3.956; H -2.420 -0.036 2.663; H -1.110 -2.119 2.195; H 0.390 -1.184 2.267; C 1.446 2.871 0.083; C 1.940 1.447 -0.015; O 1.061 0.551 0.649; H 2.161 3.552 -0.384; H 1.323 3.166 1.126; H 0.488 2.981 -0.427; H 2.053 1.152 -1.061; H 2.910 1.342 0.474"}}, {"species": "C2H4", "name": "ethylene", "formula": "C2H4", "smiles": "C=C", "spin": "singlet"}], "run_times": ["search over shapes, conformers and spins, with the learned potential OrbMol-v2, 3 runs (6 to 25 atoms): 14 to 128 s each on 4 vCPUs (AMD EPYC).", "PBE0-D3(BJ) relaxations and vibrations, in the DFT code, 2 runs (19 to 25 atoms): 70 to 110 s each on 8 vCPUs (AMD EPYC).", "single points in four functionals, with PBE0's charges and bond orders, in the DFT code, 3 runs (19 to 25 atoms): 56 to 94 s each on 8 vCPUs (AMD EPYC).", "PBE0-D3(BJ) relaxations and vibrations, in the DFT code (6 atoms): 10 s on 4 vCPUs (AMD EPYC).", "single points in four functionals, with PBE0's charges and bond orders, in the DFT code (6 atoms): 17 s on 4 vCPUs (AMD EPYC).", "CCSD(T) in a triple-zeta basis, and MP2 in a quadruple-zeta one, in the DFT code, 2 runs (25 atoms): 410 to 468 s each on 32 vCPUs (AMD EPYC).", "CCSD(T) in a triple-zeta basis, and MP2 in a quadruple-zeta one, in the DFT code (19 atoms): 214 s on 16 vCPUs (AMD EPYC).", "CCSD(T) in a triple-zeta basis, and MP2 in a quadruple-zeta one, in the DFT code (6 atoms): 5 s on 4 vCPUs (AMD EPYC).", "search for the saddle point, with the learned potential OrbMol-v2 (25 atoms): 637 s on 4 vCPUs (AMD EPYC).", "PBE0-D3(BJ) saddle search and vibrations, in the DFT code (25 atoms): 85 s on 8 vCPUs (AMD EPYC)."]}